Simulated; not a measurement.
{"title": "On InF₃(01-12), one In atom takes 2 C₂H₅ in exchange for the surface's halide", "sort": "ligand exchange", "process": "A model of a step in thermal atomic layer etching. Materials and reagents are varied systematically, so this pair needn't be a known or workable etch.", "surface": "InF₃(01-12). The reacting atom is one of the top In atoms, chosen for its low coordination. It starts with 6 F as neighbours, of which no F is terminal.", "notation": "Each energy is that of its equation's right side less the left, so it's negative where energy is released. What isn't in square brackets is a gas.", "series": [{"series": "On fluorides and fluorinated surfaces, a metal atom takes 2 C₂H₅ in exchange for the surface's halide", "what_changes": "the surface", "here": "InF₃(01-12)"}, {"series": "On InF₃(01-12), one In atom takes 2 of an anionic ligand in exchange for the surface's halide", "what_changes": "the ligand", "here": "C₂H₅"}, {"series": "On InF₃(01-12), one In atom takes one C₂H₅ after another", "what_changes": "their number", "here": 2}], "method": {"slab": "The slab was cut from the crystal, at r²SCAN+rVV10's lattice, as a stoichiometric and nonpolar one whose ending the learned potential PET-MAD chose. Both its sides were relaxed in r²SCAN+rVV10 before its lowest atoms were held. As it relaxed, the face rebuilt itself, so that its top octahedra share edges in pairs, and none has a terminal F. For this record DFT relaxed all but the 24 held atoms of the slab's 96 (In₂₄F₇₂), in a periodic cell of 11.46 by 11.74 Å at 61° (1.17 nm²) that is 30 Å high.", "dft": "Plane-wave PAW DFT in our DFT code, with a cutoff of 570 eV (around which the plane waves fade out), the Γ point alone, Gaussian smearing of 0.02 eV and a dipole correction. Each gas is one molecule in a box, at the same cutoff. Structures were converged on r²SCAN+rVV10's own forces, to 0.03 eV/Å unless a doubt says otherwise, by our optimiser, in which a learned potential only chooses the next point. Each energy is then a single point with a search for lower electronic states, magnetic ones included. The values in HSE06-D3(BJ), rev-vdW-DF2, RPBE and ωB97M-V are such single points on r²SCAN+rVV10's structures, and not those methods' own minima or saddles. RPBE has no dispersion term, so can put a state that dispersion binds, as it does a large adsorbed molecule, far too high.", "search": "Each changed surface was searched with the potential PET-MAD-S 1.6, learned from r²SCAN without spin, with D3(BJ) added, in 144 to 480 relaxations from random starts, short hot dynamics, ligands placed anew and hops of anions. Only forms in which every ligand is whole and bonded to the reacting atom, and no other metal atom has moved by over 1.6 Å, were counted. Those counts include a deeper search, from new starts and with more moves of anions, for the surface with 2 C₂H₅ on its In atom and 2 F fewer and the surface without its In atom and 3 F. The vacancy was also searched without the limit on moves, which found nothing over 0.1 eV below the given form. More starts were then made from these states' forms and their relatives' (with other ligands, or more or fewer, on this slab or a like one), and most were first relaxed and ranked with a second learned potential. Such a start led DFT to the given form of [the surface with 2 C₂H₅ on its In atom and 2 F fewer] and [the surface without its In atom and 3 F]. This record's counts and times leave out that ranking, and the starts that weren't kept. Molecules' shapes and spins were searched with the learned potential OrbMol-v2. DFT relaxed the lowest one or few of each, and its own lowest is given. A lower form may exist.", "crystal": "The bulk crystal is InF₃ in the space group R-3c, relaxed in r²SCAN+rVV10, with a 5×5×5 mesh of k-points."}, "known_errors": ["This sort missed our check against the temperatures at which chlorosilanes and TiCl₄ begin to etch fluoride powders, which tests only an order. Over 17 cases, the energy of an atom's whole removal from one flat face in r²SCAN+rVV10 put 28 of 38 like pairs (74%) in the measured order, where the mark was 75% and chance gives 50%. Those cases rest on seven slabs, and no other ligand or sort of surface was tested.", "A search with twice the effort and another seed led DFT to a form of one of the changed surfaces over 0.1 eV lower in 11 of 46 repeated cases (by up to 1.33 eV). Those repeats were made without any deeper search. On halides, slabs with 1.5 to 2.1 times the atoms changed 12 cases' energies by 0.076 eV on average (2.1% of their mean size), and by at most 0.22. VASP, on the same structures and where it found the same total moments, changed 26 cases' energies by 0.035 eV on average (1.3% of their mean size), and by at most 0.18. A finer k-mesh changed 24 cases' energies by 0.007 eV on average (0.2% of their mean size), and by at most 0.08.", "With two or more ligands on the atom, one search alone can miss a far lower form. ", "Molecules and crystals passed our check of the changes between like cases, against measured or tabulated enthalpies, which include the vibrations that these energies lack. r²SCAN+rVV10's mean errors, with their shares of the enthalpies' mean size, were 0.17 eV (5%) for 19 sublimations of halides, 0.10 eV (9%) for 13 gaseous dimers and adducts, 0.31 eV (33%) for 9 gas reactions that each exchange two to four F for Cl (half of it from InF₃ alone) and 0.33 eV (35%) for 4 reactions that form gaseous acetylacetonates. In the first two groups its values mostly lie above the enthalpies. On r²SCAN+rVV10's structures the four shares were 4, 8, 50 and 52% in HSE06-D3(BJ); 11, 10, 39 and 46% in rev-vdW-DF2; 43, 42, 41 and 53% in RPBE; 4, 5, 35 and 24% in ωB97M-V.", "Energies are electronic ones, extrapolated to no smearing, with no zero-point, thermal or entropy terms and no spin–orbit coupling. They hold for this slab and coverage, and the slab's size wasn't varied for this case.", "These are differences between minima. No barrier was calculated, nor any decomposition of the ligands, and each gas is the one written molecule, though some would condense or form larger ones."], "values": [{"quantity": "energy to take up the last ligand from its acid", "definition": "[the surface with 1 C₂H₅ on its In atom and 1 F fewer] + C₂H₆ → [the surface with 2 C₂H₅ on its In atom and 2 F fewer] + HF", "eV": {"r²SCAN+rVV10": 2.05, "HSE06-D3(BJ)": 1.7, "rev-vdW-DF2": 1.51, "RPBE": 1.28, "ωB97M-V": 1.97}, "agreement": "The 4 methods with dispersion agree on the sign, and span 0.54 eV, or 26% of r²SCAN+rVV10's value. RPBE, without dispersion, has the same sign as r²SCAN+rVV10."}, {"quantity": "energy for the atom to leave with its ligands", "definition": "[the surface with 2 C₂H₅ on its In atom and 2 F fewer] → [the surface without its In atom and 3 F] + InF(C₂H₅)₂", "eV": {"r²SCAN+rVV10": 2.72, "HSE06-D3(BJ)": 2.54, "rev-vdW-DF2": 2.33, "RPBE": 1.04, "ωB97M-V": 2.56}, "agreement": "The 4 methods with dispersion agree on the sign, and span 0.39 eV, or 14% of r²SCAN+rVV10's value. RPBE, without dispersion, has the same sign as r²SCAN+rVV10."}, {"quantity": "energy for the atom to leave as its plain halide", "definition": "[the starting surface] → [the surface without its In atom and 3 F] + InF₃", "eV": {"r²SCAN+rVV10": 4.86, "HSE06-D3(BJ)": 4.41, "rev-vdW-DF2": 3.85, "RPBE": 2.49, "ωB97M-V": 4.68}, "agreement": "The 4 methods with dispersion agree on the sign, and span 1.01 eV, or 21% of r²SCAN+rVV10's value. RPBE, without dispersion, has the same sign as r²SCAN+rVV10."}, {"quantity": "energy of the whole removal from this site", "definition": "[the starting surface] + 2 C₂H₆ → [the surface without its In atom and 3 F] + InF(C₂H₅)₂ + 2 HF", "eV": {"r²SCAN+rVV10": 6.3, "HSE06-D3(BJ)": 5.63, "rev-vdW-DF2": 5.13, "RPBE": 3.97, "ωB97M-V": 6.01}, "agreement": "The 4 methods with dispersion agree on the sign, and span 1.17 eV, or 19% of r²SCAN+rVV10's value. RPBE, without dispersion, has the same sign as r²SCAN+rVV10."}, {"quantity": "energy of the whole removal from the bulk crystal", "definition": "[one In atom's share of the bulk crystal] + 2 C₂H₆ → InF(C₂H₅)₂ + 2 HF", "eV": {"r²SCAN+rVV10": 5.11, "HSE06-D3(BJ)": 4.55, "rev-vdW-DF2": 4.22, "RPBE": 3.42, "ωB97M-V": 4.85}, "agreement": "The 4 methods with dispersion agree on the sign, and span 0.89 eV, or 17% of r²SCAN+rVV10's value. RPBE, without dispersion, has the same sign as r²SCAN+rVV10."}, {"quantity": "dimerisation energy of the product", "definition": "2 InF(C₂H₅)₂ → (InF(C₂H₅)₂)₂", "eV": {"r²SCAN+rVV10": -2.1, "HSE06-D3(BJ)": -1.94, "rev-vdW-DF2": -1.78, "RPBE": -1.24, "ωB97M-V": -2.07}, "agreement": "The 4 methods with dispersion agree on the sign, and span 0.32 eV, or 15% of r²SCAN+rVV10's value. RPBE, without dispersion, has the same sign as r²SCAN+rVV10."}, {"quantity": "energy to take up the last ligand from another reagent", "definition": "[the surface with 1 C₂H₅ on its In atom and 1 F fewer] + Zn(C₂H₅)₂ → [the surface with 2 C₂H₅ on its In atom and 2 F fewer] + ZnF(C₂H₅)", "eV": {"r²SCAN+rVV10": 0.73, "HSE06-D3(BJ)": 0.49, "rev-vdW-DF2": 0.25, "RPBE": 0.0, "ωB97M-V": 0.7}, "agreement": "The 4 methods with dispersion agree on the sign, and span 0.48 eV, or 66% of r²SCAN+rVV10's value."}, {"quantity": "energy of the whole removal from this site by that reagent", "definition": "[the starting surface] + 2 Zn(C₂H₅)₂ → [the surface without its In atom and 3 F] + InF(C₂H₅)₂ + 2 ZnF(C₂H₅)", "eV": {"r²SCAN+rVV10": 3.66, "HSE06-D3(BJ)": 3.19, "rev-vdW-DF2": 2.59, "RPBE": 1.41, "ωB97M-V": 3.49}, "agreement": "The 4 methods with dispersion agree on the sign, and span 1.07 eV, or 29% of r²SCAN+rVV10's value. RPBE, without dispersion, has the same sign as r²SCAN+rVV10."}], "notes": ["In the search for the surface with 1 C₂H₅ on its In atom and 1 F fewer, the learned potential met a form 0.21 eV below its own lowest, in which a ligand broke up or bonded to another atom than a metal's, and which DFT didn't calculate. That form was passed over, so the state may be metastable.", "In the search for the surface with 2 C₂H₅ on its In atom and 2 F fewer, the learned potential met a form 1.48 eV below the given one, in which a ligand broke up or bonded to another atom than a metal's, and which DFT didn't calculate. That form was passed over, so the state may be metastable.", "With 2 C₂H₅, 1 of the surface's own F has gone to a new site, and that state's energy includes this, on which the methods can differ much.", "With 2 C₂H₅, a ligand is mainly bonded to a neighbouring In atom."], "states": {"about": "All of these are r²SCAN+rVV10's, unless a key names another method. An atom's number is its place in the cell, and a bonded neighbour is any atom within about 1.3 times the sum of the covalent radii. A slab's gap and edges are those of the whole thin slab at its k-points, surface states and underside included, so they aren't the material's own. Where a molecule has no bound empty level, its LUMO is a state of its box. The dipole is the whole cell's, and is positive where its positive end is on top. Numbers differ from state to state. Positions are those of the reacting atom, its ligands and their bonded neighbours, or of the atoms around a vacancy, with the vacuum along +z.", "each": [{"state": "the starting surface", "formula": "In₂₄F₇₂", "bonded_neighbours_Å": {"In22": "F41 2.08, F42 2.08, F74 2.09, F86 2.09, F88 2.10, F91 2.13"}, "bonds_that_tie_it_to_the_surface_Å": {"In22": [2.08, 2.08, 2.09, 2.09, 2.1, 2.13]}, "bader_charges_e": {"In22": 2.23}, "gap_eV": {"r²SCAN+rVV10": 4.75, "HSE06-D3(BJ)": 6.19}, "band_edges_from_the_vacuum_eV": {"r²SCAN+rVV10": {"highest_filled": -9.62, "lowest_empty": -4.87}, "HSE06-D3(BJ)": {"highest_filled": -10.73, "lowest_empty": -4.55}}, "dipole_e_Å": -0.01, "positions_Å": "In22 2.01 -0.08 14.93; F41 0.46 1.10 15.64; F42 1.37 0.62 13.08; F74 3.32 1.38 15.64; F86 3.42 -1.03 13.72; F88 0.45 -1.48 14.90; F91 3.22 -1.28 16.20"}, {"state": "the surface with 1 C₂H₅ on its In atom and 1 F fewer", "formula": "In₂₄C₂H₅F₇₁", "other_starts_relaxed_by_dft_lie_higher_by_eV": [0.44, 0.49, 0.61], "bonded_neighbours_Å": {"In22": "F42 2.11, F41 2.13, F88 2.17, F86 2.19, F74 2.24, C96 2.17"}, "bonds_that_tie_it_to_the_surface_Å": {"In22": [2.11, 2.13, 2.17, 2.19, 2.24]}, "ligands'_bonds_to_metal_atoms_Å": ["C₂H₅: C96–In22 2.17"], "rise_from_its_starting_place_Å": 0.23, "bader_charges_e": {"In22": 1.91, "C96": -0.28, "sum over the ligands": -0.27}, "gap_eV": {"r²SCAN+rVV10": 2.29, "HSE06-D3(BJ)": 3.16}, "dipole_e_Å": 0.24}, {"state": "the surface with 2 C₂H₅ on its In atom and 2 F fewer", "formula": "In₂₄C₄H₁₀F₇₀", "other_starts_relaxed_by_dft_lie_higher_by_eV": [0.17, 0.45, 0.55, 0.62, 1.02, 1.14, 1.22], "bonded_neighbours_Å": {"In22": "F84 2.08, F41 2.21, F89 2.27, C95 2.15, C102 2.61"}, "bonds_that_tie_it_to_the_surface_Å": {"In22": [2.08, 2.21, 2.27]}, "ligands'_bonds_to_metal_atoms_Å": ["C₂H₅: C95–In22 2.15", "C₂H₅: C102–In20 2.17, C102–In22 2.61"], "rise_from_its_starting_place_Å": 1.5, "bader_charges_e": {"In22": 1.69, "C95": -0.28, "C102": -0.42, "sum over the ligands": -0.42}, "gap_eV": {"r²SCAN+rVV10": 2.28, "HSE06-D3(BJ)": 3.13}, "band_edges_from_the_vacuum_eV": {"r²SCAN+rVV10": {"highest_filled": -6.91, "lowest_empty": -4.63}, "HSE06-D3(BJ)": {"highest_filled": -7.48, "lowest_empty": -4.35}}, "dipole_e_Å": 0.09, "positions_Å": "In20 4.82 2.59 15.04; In22 2.09 -0.81 16.43; F41 0.88 1.02 16.10; F84 2.84 -1.49 14.62; F89 3.95 -2.02 16.88; C95 0.95 -1.52 18.11; C96 1.61 -1.24 19.45; H97 0.82 -2.58 17.93; H98 -0.02 -1.03 18.01; H99 1.70 -0.17 19.66; H100 2.60 -1.68 19.52; H101 1.00 -1.67 20.26; C102 3.82 1.13 16.31; C103 4.17 1.30 17.78; H104 2.80 1.40 16.06; H105 4.22 0.23 15.84; H106 3.80 0.49 18.41; H107 3.74 2.23 18.15; H108 5.25 1.34 17.93"}, {"state": "C₂H₆", "formula": "C₂H₆", "bonded_neighbours_Å": {"H1": "C2 1.09"}, "bader_charges_e": {"H1": -0.02, "C2": 0.06}}, {"state": "HF", "formula": "HF", "bonded_neighbours_Å": {"H1": "F2 0.92"}, "bader_charges_e": {"H1": 0.72, "F2": -0.72}}, {"state": "the surface without its In atom and 3 F", "formula": "In₂₃F₆₉", "other_starts_relaxed_by_dft_lie_higher_by_eV": [0.22, 0.49, 0.71, 0.75], "bonded_neighbours_Å": {"F41": "In21 2.05, In8 2.10", "In21": "F40 1.93, F34 2.05, F41 2.05, F81 2.09, F69 2.09", "F40": "In21 1.93", "F84": "In9 2.07, In23 2.17", "F72": "In20 2.10, In17 2.14", "In23": "F59 2.07, F75 2.09, F68 2.10, F87 2.10, F74 2.15, F84 2.17", "F87": "In23 2.10, In9 2.14", "In9": "F84 2.07, F77 2.09, F82 2.10, F88 2.10, F43 2.10, F87 2.14"}, "gap_eV": {"r²SCAN+rVV10": 3.93, "HSE06-D3(BJ)": 5.39}, "dipole_e_Å": -0.36, "positions_Å": "In9 -5.19 -0.58 14.92; In21 -0.12 1.24 14.42; In23 -7.16 -3.26 14.96; F40 -0.06 1.31 16.34; F41 1.30 0.51 13.12; F72 3.00 3.24 15.85; F84 -6.94 -1.30 14.07; F87 -6.02 -2.05 16.24"}, {"state": "InF(C₂H₅)₂", "formula": "InC₄H₁₀F", "bonded_neighbours_Å": {"In1": "F2 1.99, C3 2.15, C10 2.15"}, "bader_charges_e": {"In1": 1.35, "F2": -0.77, "C3": -0.3, "C10": -0.3}, "homo_lumo_gap_eV": {"r²SCAN+rVV10": 4.71, "HSE06-D3(BJ)": 5.34}, "positions_Å": "In1 8.09 8.87 10.14; F2 6.56 7.91 9.29; C3 9.13 9.77 8.48; C4 8.23 9.87 7.26; H5 10.00 9.13 8.29; H6 9.52 10.74 8.79; H7 7.81 8.90 6.98; H8 8.79 10.26 6.40; H9 7.39 10.54 7.43; C10 7.82 8.48 12.25; C11 6.97 7.24 12.48; H12 8.80 8.41 12.72; H13 7.34 9.37 12.66; H14 7.47 6.34 12.12; H15 6.77 7.10 13.54; H16 6.02 7.30 11.95"}, {"state": "InF₃", "formula": "InF₃", "bonded_neighbours_Å": {"In1": "F4 1.92, F3 1.92, F2 1.92"}, "bader_charges_e": {"In1": 2.05, "F4": -0.68}}, {"state": "(InF(C₂H₅)₂)₂", "formula": "In₂C₈H₂₀F₂", "other_starts_relaxed_by_dft_lie_higher_by_eV": [0.04], "bonded_neighbours_Å": {"In1": "C3 2.15, C10 2.16, F18 2.16, F2 2.16", "In17": "C19 2.15, C26 2.15, F18 2.16, F2 2.16"}, "bader_charges_e": {"In1": 1.43, "In17": 1.42, "F18": -0.79, "C26": -0.3}}, {"state": "Zn(C₂H₅)₂", "formula": "ZnC₄H₁₀", "bonded_neighbours_Å": {"Zn1": "C2 1.93, C9 1.93"}, "bader_charges_e": {"Zn1": 0.78, "C9": -0.31}}, {"state": "ZnF(C₂H₅)", "formula": "ZnC₂H₅F", "bonded_neighbours_Å": {"Zn1": "F2 1.74, C3 1.90"}, "bader_charges_e": {"Zn1": 0.99, "F2": -0.72, "C3": -0.27}}]}, "run_times": ["r²SCAN+rVV10 relaxation in our DFT code, with the learned potential PET-MAD choosing the steps, 23 runs (92 to 108 atoms): 27 to 276 s each on 16 vCPUs (AMD EPYC, AMD EPYC 9755, Intel Xeon).", "r²SCAN+rVV10 single point in our DFT code, with a search for lower electronic states, 23 runs (92 to 108 atoms): 34 to 218 s each on 16 vCPUs (AMD EPYC, AMD EPYC 9755, Intel Xeon, Intel Xeon 6975P-C).", "search for low forms with the learned potential PET-MAD and D3(BJ), 7 runs (92 to 108 atoms): 1,054 to 3,266 s each on 16 vCPUs (AMD EPYC).", "search for low forms with the learned potential PET-MAD and D3(BJ) (96 atoms): 1,426 s on 32 vCPUs (AMD EPYC).", "rev-vdW-DF2 single point in our DFT code, with a search for lower electronic states, 5 runs (92 to 108 atoms): 29 to 99 s each on 16 vCPUs (AMD EPYC, AMD EPYC 9755).", "RPBE single point in our DFT code, with a search for lower electronic states, 5 runs (92 to 108 atoms): 19 to 65 s each on 16 vCPUs (AMD EPYC, AMD EPYC 9755, Intel Xeon).", "HSE06-D3(BJ) single point in our DFT code, with a search for lower electronic states, 2 runs (92 to 96 atoms): 15 s each on one H200.", "ωB97M-V single point in our DFT code, with a search for lower electronic states, 2 runs (92 to 96 atoms): 20 to 52 s each on one H200.", "HSE06-D3(BJ) single point in our DFT code, with a search for lower electronic states (102 atoms): 262 s on 16 vCPUs (Intel Xeon).", "ωB97M-V single point in our DFT code, with a search for lower electronic states (102 atoms): 825 s on 16 vCPUs (AMD EPYC).", "HSE06-D3(BJ) single point in our DFT code, with a search for lower electronic states, 2 runs (92 to 108 atoms): 12 to 14 s each on one H100.", "ωB97M-V single point in our DFT code, with a search for lower electronic states, 2 runs (92 to 108 atoms): 25 to 27 s each on one H100.", "search for a molecule's low forms with the learned potential OrbMol-v2, 7 runs (2 to 31 atoms): 11 to 251 s each on 8 vCPUs (AMD EPYC, Intel Xeon).", "r²SCAN+rVV10 relaxation of a molecule in our DFT code, with the learned potential OrbMol-v2 choosing the steps, 8 runs (2 to 32 atoms): 12 to 145 s each on 16 vCPUs (AMD EPYC).", "r²SCAN+rVV10 single point of a molecule in our DFT code, with a search for lower electronic states, 6 runs (2 to 16 atoms): 32 to 163 s each on 8 vCPUs (AMD EPYC, AMD EPYC 9755).", "rev-vdW-DF2 single point of a molecule in our DFT code, with a search for lower electronic states, 6 runs (2 to 16 atoms): 18 to 85 s each on 8 vCPUs (AMD EPYC, AMD EPYC 9755).", "RPBE single point of a molecule in our DFT code, with a search for lower electronic states, 6 runs (2 to 16 atoms): 9 to 45 s each on 8 vCPUs (AMD EPYC, AMD EPYC 9755).", "HSE06-D3(BJ) single point of a molecule in our DFT code, with a search for lower electronic states, 3 runs (2 to 8 atoms): 19 to 24 s each on 8 vCPUs (AMD EPYC).", "ωB97M-V single point of a molecule in our DFT code, with a search for lower electronic states, 3 runs (2 to 8 atoms): 58 to 66 s each on 8 vCPUs (AMD EPYC).", "HSE06-D3(BJ) single point of a molecule in our DFT code, with a search for lower electronic states, 2 runs (16 to 32 atoms): 81 to 176 s each on 16 vCPUs (AMD EPYC 9755).", "ωB97M-V single point of a molecule in our DFT code, with a search for lower electronic states, 2 runs (16 to 32 atoms): 275 to 565 s each on 16 vCPUs (AMD EPYC 9755).", "r²SCAN+rVV10 single point of a molecule in our DFT code, with a search for lower electronic states, 2 runs (32 atoms): 71 to 147 s each on 16 vCPUs (AMD EPYC, AMD EPYC 9755).", "rev-vdW-DF2 single point of a molecule in our DFT code, with a search for lower electronic states (32 atoms): 45 s on 16 vCPUs (AMD EPYC).", "RPBE single point of a molecule in our DFT code, with a search for lower electronic states (32 atoms): 39 s on 16 vCPUs (AMD EPYC).", "HSE06-D3(BJ) single point of a molecule in our DFT code, with a search for lower electronic states, 2 runs (9 to 15 atoms): 10 to 13 s each on one H200.", "ωB97M-V single point of a molecule in our DFT code, with a search for lower electronic states, 2 runs (9 to 15 atoms): 15 to 20 s each on one H200.", "r²SCAN+rVV10 single point of the bulk crystal in our DFT code, with a search for lower electronic states (8 atoms): 4 s on 16 vCPUs (AMD EPYC).", "rev-vdW-DF2 single point of the bulk crystal in our DFT code, with a search for lower electronic states (8 atoms): 5 s on 16 vCPUs (AMD EPYC).", "RPBE single point of the bulk crystal in our DFT code, with a search for lower electronic states (8 atoms): 4 s on 16 vCPUs (AMD EPYC).", "HSE06-D3(BJ) single point of the bulk crystal in our DFT code, with a search for lower electronic states (8 atoms): 83 s on 16 vCPUs (AMD EPYC).", "ωB97M-V single point of the bulk crystal in our DFT code, with a search for lower electronic states (8 atoms): 22 s on one H200."]}